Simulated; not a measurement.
{"formula": "Ca2Y", "space_group": "Cmcm", "property": "altermagnetism and spin splitting", "method": {"name": "r²SCAN", "program": "dft", "known_error": "Its classing of a given order agreed with a second analysis for all 137 antiferromagnets in our tests, so it is as sure as the calculated order and structure."}, "notes": ["The remaining notes are on the crystal's structure and ground state.", "r²SCAN can give a metal moments that are too large, or that the real one lacks, and can choose the wrong order."], "caution": "The crystal's structure or ground state is in some doubt; see the notes after the results.", "values": {"is_altermagnet": false, "largest_spin_moment_within_a_sphere_μB": 0.39}, "structure": {"cell": {"a": 3.794, "b": 20.106, "c": 6.105}, "sites": [["Ca", "4c", 0, 0.061, 0.25], ["Ca", "4c", 0, 0.3815, 0.25], ["Y", "4c", 0, 0.7246, 0.25]], "relaxed_in": "r²SCAN", "starting_structure": "a calculated one from the Alexandria database"}, "ground_state": {"method": "r²SCAN", "program": "dft", "energy_above_hull_meV_per_atom": 65, "magnetic_order": "antiferromagnetic"}, "notes_on_the_results": {"notes": ["In the calculated order, spins are opposed in half of the Y–Y pairs at 3.74 Å and in none at 3.79 Å. The real crystal's pattern can be another.", "It isn't an altermagnet, since a translation takes one spin's atoms to the other's, which makes the two spins' bands the same at every k-point. None of the orders that were searched is one.", "The remaining notes are on the crystal's structure and ground state.", "Another structure of this formula, one built by analogy in space group P-3m1, lies 26 meV per atom below the crystal.", "In its magnetic order, a distortion strains the crystal by up to 0.6% and shifts atoms by up to 0.04 Å, which is averaged out in the structure that is given."]}}